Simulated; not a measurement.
{"formula": "Mg6Rh2Cu", "space_group": "P-3m1", "property": "Bader charges", "method": {"name": "r²SCAN, with Bader's analysis of the density", "program": "our DFT code", "known_error": "In our tests on over 100 crystals, our DFT code's and VASP's mean charges of an element differed by 0.01 e in the median, and by about 0.3 e at most, in perchlorates, where our DFT code's match a calculation with all the electrons."}, "notes": ["Sites are numbered by element in the order of the structure's list, and are given only where an element's atoms differ by 0.05 e or more.", "A Bader charge is not an oxidation state: in a salt it's usually smaller, and in an alloy it also counts how the atoms share the space.", "Our own script averages the atoms' charges, and gives any maximum of the density on a bond between two like atoms of a non-metal or metalloid to those atoms.", "Electrons between the atoms, as in an electride, count as an atom's unless the density has a maximum there."], "values": {"mean_charges_e": {"Mg": 1.48, "Rh": -3.73, "Cu": -1.42}, "charges_of_unlike_sites_e": {"Mg1": 1.47, "Mg2": 1.55, "Mg3": 1.42}, "mean_basin_volumes_Å3": {"Mg": 6.5, "Rh": 43.4, "Cu": 23.6}}, "structure": {"cell": {"a": 4.525, "c": 8.44}, "sites": [["Mg", "2c", 0, 0, 0.2993], ["Mg", "2d", "1/3", "2/3", 0.093], ["Mg", "2d", "1/3", "2/3", 0.4374], ["Rh", "2d", "1/3", "2/3", 0.7644], ["Cu", "1a", 0, 0, 0]], "relaxed_in": "r²SCAN", "starting_structure": "a calculated one from the Alexandria database"}, "ground_state": {"method": "r²SCAN", "program": "our DFT code", "energy_above_hull_meV_per_atom": 60, "magnetic_order": "none"}, "run_times": {"this_property": ["Our DFT code, r²SCAN single point with Bader charges (9 atoms, 726 k-points): 36 s on 4 vCPUs (Intel Xeon)."]}}